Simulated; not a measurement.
{"material": "amorphous SiO₂/largely crystalline HfO₂ with an oxide layer of 75% Ba and 25% Ge", "family": "dipole layers between amorphous silica and largely crystalline hafnia", "design": {"dopant": "Ba", "codopant": "Ge", "share": 25}, "added_cations_1e14_per_cm2": {"Ba": 5.44, "Ge": 1.81}, "method": "Learned potentials made this structure. NEP89 quenched the two films, and PET-MAD relaxed them, and then, with every mass set to 25 u, melted the middle of the stack at 5000 K, held it at 3200 K for 4.5 ps, cooled it to 1400 K in 9 ps and then to 100 K, and relaxed it. r²SCAN at 500 eV (PAW, Γ point, dipole correction) then relaxed it for up to 12 steps, towards 0.12 eV/Å. Atoms tagged 0 stayed where the potentials put them, and those tagged 2 moved as one body. The undoped stacks' and crystalline oxides' values were calculated beforehand in the DFT code, with the same PAW files. A threshold shift is the vacuum step of a blank, which is the same stack with a layer of HfO₂, less this stack's.", "check_against_measurements": "This method missed its check: for six elements, differences between mean shifts were 0.32 V off, where 0.25 was allowed and predicting no change gives 0.44. That supports a large change's direction, and not its size. The other quantities are unchecked. No measured shift was compared for Ba. No measured shift was compared for Ge.", "limits": "There is no silicon channel, gate metal or fixed charge, and the layer was put at the interface by hand. The potentials have no explicit long-range electrostatics. PET-MAD's energies favour large dipoles more than r²SCAN's do, so it probably exaggerates differences between layers. The slab's free faces can set its gap. The melt's height is fixed by an assumed volume for each oxide, which the added thickness mostly repeats.", "note": "This is one small glass. Its step scatters from glass to glass by 0.6 to 1.2 V, depending on the layer, so only the mean of many is a prediction. A state's shares are as the DFT code divides it among the atoms, and another division would give other shares.", "zero_of_the_shifts": "The blank only adds HfO₂ to HfO₂, which should shift nothing, yet its vacuum step lies 0.26 ± 0.05 V from that of the stack with no layer, for an unknown cause. So the zero of these shifts is unsure by about that much, and those from the blank were mostly more negative than the measured ones.", "threshold_shift_of_all_cells_V": {"mean": -1.152, "standard_error": 0.093, "cells": 126, "mean_from_the_stack_with_no_layer": -0.889}, "r2SCAN": {"vacuum_step_hafnia_less_silica_eV": 0.044, "slab_gap_eV": 3.613, "highest_filled_state_shares": {"Si": 0.0, "O": 0.94, "Hf": 0.05, "Ge": 0.0, "Ba": 0.01}, "lowest_empty_state_shares": {"Si": 0.03, "O": 0.45, "Hf": 0.45, "Ge": 0.0, "Ba": 0.06}, "threshold_shift_V": -1.005, "largest_force_left_eV_per_angstrom": 0.083, "dopants": {"Ba": {"effective_coordination_number": 5.57, "oxygen_bond_angstrom": 2.679, "share_of_its_oxygens_on_Si": 0.25, "share_of_its_oxygens_on_Hf": 0.68}, "Ge": {"effective_coordination_number": 3.93, "oxygen_bond_angstrom": 1.753, "share_of_its_oxygens_on_Si": 0.0, "share_of_its_oxygens_on_Hf": 0.75}}, "Si_O_Si_bridges": 47, "oxygens_on_one_Si": 2, "O_O_bonds": 0}, "structure_from_the_learned_potentials": {"cell_angstrom": [10.5, 10.5, 30.0], "elements": "Si O Si O O Si Si O Si O O O O Si O Si O O O O Si O Si O O Si Si Si O O O O Si O O Si O O O Si O O O Si O Si O O O O O O O Si Si O O O O O O O Si Si Si O Si O O Si O O Hf Hf Hf Hf Hf O O O Hf Hf O Hf Hf O O O O O O Hf O O O O O O Hf Hf O Hf O O O O O O Hf O O O Hf O Hf O Hf Hf O O O O O Hf O Hf O O O O O Hf Hf O Hf Hf O O O O O O O O Ge O Ba O Ba Ba O Ba O O O Ge O O O O Ba Ba", "tags": "111100101001000000000101111000010101001010100010101100110001111111110011222122222111221121121212111112121112121222121121221212121221122121112122111111111111111111", "positions_angstrom": [[7.069, 4.768, 9.289], [5.136, 2.451, 12.014], [1.325, 0.887, 12.296], [9.187, 10.1, 12.589], [0.617, 8.298, 5.98], [5.634, 7.336, 8.66], [5.456, 4.006, 11.681], [6.863, 6.361, 9.11], [10.334, 9.072, 12.083], [8.092, 10.269, 8.056], [0.619, 5.64, 6.115], [4.982, 8.029, 9.948], [3.835, 1.949, 5.489], [0.667, 4.243, 6.945], [4.625, 6.351, 7.834], [8.202, 0.136, 6.461], [4.425, 3.103, 7.731], [7.179, 9.641, 5.649], [0.771, 4.534, 8.544], [8.822, 2.155, 8.69], [4.677, 1.736, 8.569], [5.753, 4.19, 10.082], [8.435, 2.931, 7.323], [2.577, 9.254, 9.914], [6.867, 4.37, 12.454], [3.018, 6.032, 11.668], [4.17, 1.255, 11.464], [1.352, 7.004, 6.575], [7.817, 1.752, 6.338], [5.42, 7.312, 5.488], [9.778, 3.491, 6.623], [10.488, 8.96, 10.47], [3.579, 0.453, 6.132], [8.697, 2.453, 12.15], [2.006, 3.444, 6.513], [3.856, 8.799, 10.808], [9.753, 10.49, 5.981], [1.272, 7.04, 8.209], [3.396, 7.611, 11.861], [5.799, 8.831, 6.054], [4.534, 10.148, 11.454], [2.869, 7.014, 6.027], [2.886, 1.367, 12.441], [7.788, 0.97, 9.104], [6.238, 1.427, 8.893], [0.658, 9.84, 6.477], [8.32, 4.442, 10.286], [2.009, 0.063, 5.922], [0.093, 6.158, 10.483], [0.725, 9.852, 8.086], [7.915, 0.501, 10.614], [6.995, 0.754, 13.231], [3.978, 0.544, 7.71], [3.627, 3.347, 6.335], [0.096, 6.087, 12.096], [1.021, 0.773, 10.637], [5.976, 8.555, 7.647], [4.214, 4.76, 5.736], [7.401, 4.099, 7.846], [8.038, 9.628, 18.067], [10.158, 7.557, 12.686], [3.846, 1.734, 9.957], [8.36, 4.012, 11.843], [1.197, 5.877, 9.332], [8.135, 0.851, 12.184], [4.223, 5.012, 12.119], [1.089, 9.892, 9.687], [9.52, 4.94, 12.582], [4.566, 9.791, 5.571], [4.319, 6.324, 6.231], [0.593, 1.777, 13.383], [2.622, 5.736, 10.117], [6.847, 4.362, 22.98], [9.434, 2.608, 24.079], [4.184, 9.611, 24.072], [2.72, 4.258, 19.254], [9.436, 9.608, 24.076], [8.287, 0.862, 24.504], [5.438, 6.109, 22.496], [2.716, 6.111, 22.691], [1.6, 4.362, 22.983], [5.116, 6.035, 20.339], [3.788, 5.954, 18.701], [8.538, 1.112, 17.96], [9.433, 6.107, 24.078], [5.478, 4.364, 24.455], [9.297, 4.307, 20.747], [1.322, 4.36, 20.812], [0.228, 7.864, 24.445], [1.198, 5.95, 18.802], [9.442, 0.759, 19.918], [1.6, 7.862, 22.975], [2.181, 7.419, 16.968], [8.286, 4.362, 24.507], [1.319, 7.748, 20.793], [0.227, 4.357, 24.453], [6.776, 2.355, 18.892], [1.312, 0.847, 20.831], [10.431, 9.566, 20.41], [2.436, 0.78, 19.036], [1.252, 9.533, 18.898], [6.849, 7.856, 22.977], [7.5, 1.998, 16.385], [2.713, 2.614, 22.695], [6.627, 1.053, 21.005], [1.496, 2.586, 18.9], [6.555, 4.371, 20.742], [0.189, 2.604, 22.497], [10.466, 2.616, 20.318], [7.968, 6.107, 22.685], [6.63, 6.971, 19.445], [5.434, 2.62, 22.496], [6.85, 0.861, 22.977], [2.713, 9.612, 22.684], [8.164, 7.57, 18.031], [5.476, 0.863, 24.444], [5.342, 2.475, 20.389], [2.598, 7.767, 19.109], [8.287, 7.854, 24.504], [7.04, 7.521, 16.484], [7.963, 2.613, 22.69], [3.037, 7.865, 24.502], [9.925, 0.904, 16.61], [4.184, 2.613, 24.081], [9.304, 7.934, 20.129], [1.598, 0.861, 22.977], [9.963, 7.454, 16.86], [3.037, 0.86, 24.503], [5.323, 0.717, 16.958], [0.186, 9.612, 22.491], [5.478, 7.862, 24.448], [5.733, 2.841, 17.035], [7.84, 4.234, 19.129], [3.036, 4.365, 24.512], [4.185, 6.112, 24.081], [10.295, 6.06, 20.362], [5.436, 9.607, 22.488], [4.059, 7.724, 20.498], [3.707, 9.368, 18.324], [9.33, 2.95, 18.587], [0.193, 6.107, 22.498], [6.612, 4.619, 17.575], [0.227, 0.856, 24.451], [7.96, 9.609, 22.695], [3.975, 10.149, 16.724], [2.55, 0.72, 16.839], [2.501, 2.906, 15.113], [1.644, 5.736, 12.552], [5.841, 9.579, 19.791], [6.866, 9.86, 15.263], [4.139, 3.005, 18.44], [0.794, 9.501, 15.776], [3.998, 0.987, 20.161], [1.189, 9.758, 12.73], [9.055, 5.796, 18.688], [0.79, 6.304, 17.018], [4.709, 3.722, 15.608], [0.878, 4.839, 16.113], [4.018, 4.254, 20.718], [4.239, 9.07, 15.436], [4.888, 6.318, 16.244], [9.386, 3.015, 15.142]]}, "structure_after_r2SCAN": {"cell_angstrom": [10.5, 10.5, 30.0], "elements": "Si O Si O O Si Si O Si O O O O Si O Si O O O O Si O Si O O Si Si Si O O O O Si O O Si O O O Si O O O Si O Si O O O O O O O Si Si O O O O O O O Si Si Si O Si O O Si O O Hf Hf Hf Hf Hf O O O Hf Hf O Hf Hf O O O O O O Hf O O O O O O Hf Hf O Hf O O O O O O Hf O O O Hf O Hf O Hf Hf O O O O O Hf O Hf O O O O O Hf Hf O Hf Hf O O O O O O O O Ge O Ba O Ba Ba O Ba O O O Ge O O O O Ba Ba", "tags": "111100101001000000000101111000010101001010100010101100110001111111110011222122222111221121121212111112121112121222121121221212121221122121112122111111111111111111", "positions_angstrom": [[7.046, 4.761, 9.299], [5.129, 2.473, 11.989], [1.345, 0.925, 12.154], [9.13, 10.13, 12.591], [0.617, 8.298, 5.98], [5.634, 7.336, 8.66], [5.396, 4.036, 11.67], [6.863, 6.361, 9.11], [10.278, 9.129, 12.05], [8.092, 10.269, 8.056], [0.619, 5.64, 6.115], [4.97, 7.973, 9.956], [3.835, 1.949, 5.489], [0.667, 4.243, 6.945], [4.625, 6.351, 7.834], [8.202, 0.136, 6.461], [4.425, 3.103, 7.731], [7.179, 9.641, 5.649], [0.771, 4.534, 8.544], [8.822, 2.155, 8.69], [4.677, 1.736, 8.569], [5.701, 4.218, 10.067], [8.435, 2.931, 7.323], [2.564, 9.173, 9.888], [6.778, 4.474, 12.448], [2.957, 6.052, 11.698], [4.235, 1.22, 11.444], [1.352, 7.004, 6.575], [7.817, 1.752, 6.338], [5.42, 7.312, 5.488], [9.778, 3.491, 6.623], [10.445, 9.001, 10.443], [3.579, 0.453, 6.132], [8.489, 2.456, 12.268], [2.006, 3.444, 6.513], [3.849, 8.768, 10.796], [9.753, 10.49, 5.981], [1.272, 7.04, 8.209], [3.372, 7.622, 11.88], [5.799, 8.831, 6.054], [4.576, 10.115, 11.353], [2.869, 7.014, 6.027], [2.938, 1.235, 12.399], [7.788, 0.97, 9.104], [6.238, 1.427, 8.893], [0.658, 9.84, 6.477], [8.263, 4.391, 10.318], [2.009, 0.063, 5.922], [0.04, 6.173, 10.466], [0.725, 9.852, 8.086], [7.959, 0.521, 10.599], [6.756, 0.513, 13.057], [3.978, 0.544, 7.71], [3.627, 3.347, 6.335], [0.023, 6.115, 12.084], [1.094, 0.784, 10.508], [5.976, 8.555, 7.647], [4.214, 4.76, 5.736], [7.401, 4.099, 7.846], [8.72, 8.881, 17.494], [10.09, 7.607, 12.654], [3.862, 1.734, 9.953], [8.271, 4.022, 11.899], [1.169, 5.883, 9.341], [7.998, 0.833, 12.193], [4.16, 5.024, 12.132], [1.102, 9.865, 9.666], [9.454, 4.967, 12.575], [4.566, 9.791, 5.571], [4.319, 6.324, 6.231], [0.612, 1.934, 13.088], [2.577, 5.749, 10.144], [7.433, 3.622, 22.468], [10.02, 1.869, 23.566], [4.77, 8.871, 23.559], [3.331, 3.523, 18.765], [10.023, 8.868, 23.564], [8.874, 0.122, 23.992], [6.024, 5.37, 21.983], [3.302, 5.371, 22.179], [2.186, 3.622, 22.47], [5.713, 5.281, 19.837], [4.394, 5.212, 18.207], [9.19, 0.385, 17.421], [10.02, 5.367, 23.566], [6.064, 3.624, 23.942], [9.878, 3.579, 20.224], [1.906, 3.606, 20.289], [0.814, 7.124, 23.932], [1.815, 5.273, 18.357], [10.047, 0.039, 19.399], [2.187, 7.122, 22.462], [2.807, 6.743, 16.508], [8.872, 3.622, 23.994], [1.906, 7.034, 20.306], [0.813, 3.617, 23.94], [7.382, 1.663, 18.372], [1.906, 0.113, 20.316], [11.02, 8.836, 19.909], [3.041, 0.026, 18.557], [1.854, 8.781, 18.401], [7.436, 7.116, 22.464], [8.097, 1.152, 15.854], [3.3, 1.874, 22.182], [7.232, 0.32, 20.477], [2.123, 1.842, 18.369], [7.14, 3.639, 20.214], [0.775, 1.864, 21.984], [11.066, 1.899, 19.796], [8.554, 5.368, 22.172], [7.227, 6.135, 18.84], [6.021, 1.88, 21.983], [7.437, 0.122, 22.464], [3.299, 8.872, 22.171], [8.77, 6.826, 17.48], [6.063, 0.123, 23.931], [5.952, 1.738, 19.876], [3.223, 7.038, 18.658], [8.874, 7.114, 23.992], [7.663, 6.784, 15.928], [8.549, 1.873, 22.178], [3.623, 7.125, 23.989], [10.642, 0.299, 16.175], [4.77, 1.873, 23.569], [9.881, 7.209, 19.626], [2.184, 0.121, 22.465], [10.556, 6.687, 16.312], [3.623, 0.12, 23.99], [5.909, -0.058, 16.515], [0.772, 8.873, 21.978], [6.064, 7.122, 23.935], [6.341, 2.05, 16.505], [8.439, 3.527, 18.608], [3.623, 3.625, 23.999], [4.772, 5.372, 23.568], [10.875, 5.346, 19.874], [6.022, 8.867, 21.976], [4.693, 6.98, 20.024], [4.352, 8.59, 17.871], [9.937, 2.258, 18.052], [0.779, 5.367, 21.985], [7.453, 3.78, 16.834], [0.814, 0.116, 23.938], [8.546, 8.869, 22.182], [4.592, 9.34, 16.262], [3.155, -0.115, 16.379], [2.909, 2.144, 15.033], [1.569, 5.815, 12.564], [6.489, 8.84, 19.295], [7.443, 9.166, 14.762], [4.775, 2.297, 17.947], [1.309, 8.797, 15.403], [4.618, 0.24, 19.646], [1.15, 9.81, 12.642], [9.691, 5.072, 18.16], [1.433, 5.64, 16.598], [5.202, 2.978, 15.21], [1.534, 4.146, 15.777], [4.605, 3.518, 20.232], [4.906, 8.277, 14.974], [5.495, 5.569, 15.713], [9.749, 2.912, 15.09]]}, "run_times": ["melt and quench of 2 cells with the learned potential PET-MAD, 64 runs (162 atoms): 2,371 to 5,927 s each on 4 vCPUs (AMD EPYC, Intel Xeon).", "r²SCAN relaxation, 126 runs (162 atoms): 121 to 983 s each on 16 vCPUs (AMD EPYC, Intel Xeon).", "HSE06 single point, 4 runs (162 atoms): 377 to 1,024 s each on 16 vCPUs (AMD EPYC, Intel Xeon).", "r²SCAN relaxation (162 atoms): 635 s on 16 vCPUs (AMD EPYC)."]}